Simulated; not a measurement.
{"formula": "BaGa(BO3)F2", "space_group": "P6_3/m", "property": "orbital make-up of the electronic states", "method": {"name": "r²SCAN, with Löwdin's projections of the states", "program": "our DFT code", "known_error": "In our tests on 61 crystals, our DFT code and VASP agreed within 0.05 eV on a centre and 1 point on a share nine times in ten, but another choice of orbitals often changes a share by 10 to 60% of itself, and typically moves a centre by 0.1 eV, or by 0.3 for an early metal's d and 0.7 for a metal's p."}, "notes": ["Our DFT code projects the states on free atoms' orbitals, made orthogonal by Löwdin's method, and our own script averages over energy, so counts and shares are approximate.", "A shell's centre is the mean energy of the middle 80% of its filled states, over all its element's atoms, and its marks are the means around their 10% and 90% points. Its count includes its share of the bonds, so a formally empty shell has one too.", "What a shell has below the lowest energy that is counted, as in the 2s bands of N, O and F, is left out, so its count can be short.", "Energies are from the valence-band top, and states are counted down to −12 eV, or −17 for Ba 5p and Ga 4s. A shell may have gaps between its marks, so its centre is a mean and needn't be a level. Weight in a distant band can pull a mark far out, and the centre too.", "The shares of the highest filled and the lowest empty state are means over any states that are degenerate with them. Those within 0.3 eV can differ, since a flatter band nearby can outweigh that state.", "The empty d shell of Ba is projected on for the shares, and not for the counts.", "The d shell of Ba is wide enough to take in part of the neighbours' states, so its weight in the filled states can be too high.", "These states are calculated without spin–orbit coupling, which would split Ba 5p.", "The remaining notes are on the crystal's structure and ground state.", "The gap in r²SCAN is typically 20 to 30% too narrow, by our tests."], "caution": "Some of these results are doubtful; see the notes after them.", "values": {"filled_shells": {"Ba 5p": {"electrons_per_atom": 5.9, "centre_eV": -9.56, "lower_mark_eV": -9.6, "upper_mark_eV": -8.6}, "Ga 4s": {"electrons_per_atom": 0.5, "centre_eV": -5.86, "lower_mark_eV": -6.5, "upper_mark_eV": -2.3}, "Ga 4p": {"electrons_per_atom": 0.7, "centre_eV": -3.83, "lower_mark_eV": -6.4, "upper_mark_eV": -1.3}, "B 2p": {"electrons_per_atom": 1.0, "centre_eV": -3.65, "lower_mark_eV": -5.5, "upper_mark_eV": -2.0}, "O 2p": {"electrons_per_atom": 5.0, "centre_eV": -2.08, "lower_mark_eV": -5.6, "upper_mark_eV": -0.3}, "F 2p": {"electrons_per_atom": 5.7, "centre_eV": -2.34, "lower_mark_eV": -3.9, "upper_mark_eV": -1.1}}, "shares_within_0.3_eV_of_the_valence_band_top_percent": {"O 2p": 86, "F 2p": 7, "Ga 4p": 1, "Ba 5d": 1, "Ga 4s": 1, "the rest": 3}, "shares_within_0.3_eV_of_the_conduction_band_bottom_percent": {"Ga 4s": 24, "O 2p": 8, "F 2p": 3, "Ga 4p": 1, "the rest": 64}, "shares_of_the_highest_filled_state_percent": {"O 2p": 90, "F 2p": 4, "Ga 4p": 2, "Ba 5d": 1, "the rest": 3}, "shares_of_the_lowest_empty_state_percent": {"Ga 4s": 23, "O 2p": 7, "F 2p": 2, "the rest": 69}}, "structure": {"cell": {"a": 4.894, "c": 9.577}, "sites": [["Ba", "2b", 0, 0, 0], ["Ga", "2c", "1/3", "2/3", 0.25], ["B", "2d", "2/3", "1/3", 0.25], ["O", "6h", 0.3753, 0.0651, 0.25], ["F", "4f", "1/3", "2/3", 0.0457]], "relaxed_in": "r²SCAN", "starting_structure": "a measured one from the Crystallography Open Database"}, "ground_state": {"method": "r²SCAN", "program": "our DFT code", "energy_above_hull_meV_per_atom": 0, "magnetic_order": "none"}, "notes_on_the_results": {"notes": ["The highest energy at which Ba 5p holds most of the states is −9.36 eV, and the next band begins 2.60 eV above that.", "The rest of the states lies in shells that aren't named, such as most elements' outer s, or in no orbital, as between the atoms. At the conduction-band bottom it is so large that the named shells are a poor description. Most metals' empty p shells aren't projected on, so their neighbours' counts and shares take in part of that weight."]}, "run_times": {"this_property": ["Our DFT code, r²SCAN single point with density of states, 2 runs (16 atoms, 108 k-points, 1,014-point k-mesh for the density of states): 6 to 17 s each on 16 vCPUs.", "Of these, the runs added for the analysis of the shells used 96 vCPU-seconds.", "Of these, the runs added for the analysis of the band edges used 4.5 vCPU-minutes."]}}